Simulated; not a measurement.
{"formula": "MgGa2S4", "space_group": "P-42m", "property": "electric field gradients and quadrupole couplings", "method": {"name": "r²SCAN", "program": "dft", "known_error": "In our tests on 74 crystals, 83 quadrupole couplings of various elements lay typically 10% from the measured ones, and within 25% four times in five, though small ones can be far off."}, "notes": ["The gradients are for atoms at rest. Vzz is the tensor's principal value of largest size. A coupling is the size of eQVzz/h, for the isotope's tabulated quadrupole moment Q (Stone, IAEA, INDC(NDS)-0833, 2021).", "The remaining notes are on the crystal's structure and ground state.", "The gap in r²SCAN is typically 20 to 30% too narrow, by our tests."], "caution": "Some of these results are doubtful; see the notes after them.", "structure": {"cell": {"a": 5.199, "c": 5.698}, "sites": [["Mg", "1a", 0, 0, 0], ["Ga", "2f", 0.5, 0, 0.5], ["S", "4n", 0.264, 0.264, 0.2596]], "relaxed_in": "r²SCAN", "starting_structure": "a calculated one from the Alexandria database"}, "values": {"sites": {"Mg": {"Vzz_1e21_V_per_m2": -0.96, "asymmetry": 0.0, "isotope": "25Mg", "quadrupole_coupling_size_MHz": 4.6, "highest_NQR_line_MHz": 1.38}, "Ga": {"Vzz_1e21_V_per_m2": 0.45, "asymmetry": 0.97, "isotope": "69Ga", "quadrupole_coupling_size_MHz": 1.88, "highest_NQR_line_MHz": 1.08}, "S": {"Vzz_1e21_V_per_m2": -11.6, "asymmetry": 0.66, "isotope": "33S", "quadrupole_coupling_size_MHz": 19.4, "highest_NQR_line_MHz": 10.4}}}, "ground_state": {"method": "r²SCAN", "program": "dft", "energy_above_hull_meV_per_atom": 23, "magnetic_order": "none"}, "notes_on_the_results": {"notes": ["By Löwdin's projections, Ga's p orbital along the axis of Vzz holds 0.56 electrons, and the two across it 0.56 each on average. These counts move charge from anions to cations, so they compare only between sites with like neighbours, and to about 0.03 electron. In our tests an imbalance of under 0.2 electron followed the gradient poorly.", "Where the asymmetry is near 1, Vzz's sign and axis say little.", "The remaining notes are on the crystal's structure and ground state.", "The crystal lies 23 meV per atom above another structure of this formula, one from the Materials Project in space group C2/c."]}, "run_times": {"this_property": ["r²SCAN single point with electric field gradients (7 atoms, 250 k-points): 6 s on 4 vCPUs (AMD EPYC).", "r²SCAN single point (7 atoms, 250 k-points): 9 s on 4 vCPUs (AMD EPYC).", "Together these used 60 vCPU-seconds."]}}